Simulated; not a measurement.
{"step": "CH2CHCH* → CHCHCH* + H*", "face": "Rh(100)", "about": "Part of a network of reactions for the thermal atomic layer deposition of Rh on itself. The slab was cut from the crystal at rev-vdW-DF2's lattice (a = 3.811 Å), and is 7.6 Å thick, with its lowest 60% of atoms held. In rev-vdW-DF2 its surface energy is 14% above that of the lowest face that was tried, (111). In rev-vdW-DF2's tests of this slab with Cl, CO and an adatom, a finer k-mesh than the energies' moved an energy of adsorption by up to 0.01 eV (0.6%), a wider cell (where the site was the same) by 0.007 eV (0.4%), and more held layers by 0.02 eV (1.1%), where the percentages are of those energies' mean size.", "method": "Plane-wave PAW DFT in our DFT code. rev-vdW-DF2 made the structures and vibrations, from starts that learned potentials proposed, and r²SCAN+rVV10, optB88-vdW and RPBE are single points on those structures. optB88-vdW is close kin to rev-vdW-DF2, so their agreement shows little, and RPBE has no dispersion, so it binds large fragments too weakly. A star marks what is adsorbed. Each fragment is alone in its cell on a clean face, where a film that grows is crowded and rough. Energies are electronic, with no zero-point energy unless they say so. The slab is Rh80, with its lowest 48 atoms held, in a cell of 1.16 nm² by 22.5 Å, with a dipole correction. Its k-mesh is 2×2 shifted for structures and 3×3 for energies, which are extrapolated from a Gaussian smearing of 0.2 eV. Each energy had a search for lower electronic states. rev-vdW-DF2's also tested for a magnet, and the other methods have spin only where it found one. Wavenumbers are with the slab held still, so by the reduced mass the stretch of a bond to one of its atoms is too low, by up to about half where that atom is much the lighter. Reactants and products are each at their lowest found, and apart, from runs that aren't among those timed here. Atoms count as bonded within 1.22 times the sum of their covalent radii plus 0.1 Å, and hollows of different stacking aren't told apart.", "search": "The learned potential PET-MAD began 18 scans and 40 guesses with the bonds half made, and refined the lowest, which it also tried at 24 other places. Another learned potential climbed from 32 copies of the lowest tops. DFT tried 1 of the lowest paths, and a lower one may exist. Moves between sites and conformers are taken to be faster than the step. One calculator jumped between all these structures, which is the likely cause of any warning on its trajectory's energy.", "known_errors": ["Against 15 barriers of small molecules on Ru, Rh, Ir and NiAl, derived from measurements (three are those of functionals that match molecular beams, one of them RPBE), the mean absolute error was 0.41 eV (46% of the mean size) in rev-vdW-DF2, 0.50 (55%) in r²SCAN+rVV10, 0.35 (39%) in optB88-vdW and 0.16 (18%) in RPBE. On average rev-vdW-DF2 put the 7 from the gas 0.56 eV (77%) too low, the 5 splittings on the surface 0.29 eV (31%) too low and the 3 recombinations 0.28 eV (22%) too high. In rev-vdW-DF2, 29 differences between them of over 0.2 eV (0.87 on average) were 58% off, and 86% had the right sign. So rev-vdW-DF2 missed our pass mark (0.2 eV and 25%, with differences under 50% off and 85% right in sign). RPBE met it. Trends between faces are barely tested. No measured case had a halogen, a precursor or a large ligand, or was on Mo or a silicide.", "A random 162 steps were searched again on PET-MAD alone, about three times as hard and from another seed. In rev-vdW-DF2 its top was over 0.1 eV lower (about 14% of a typical barrier) in 24, and that much higher in 11. Only 10 of the lower ones were converged saddles that lead to the products, and those were at most 0.5 eV lower.", "As a test of the program alone, VASP made r²SCAN+rVV10 single points on the same structures for 1099 steps of smaller fragments without spin. Its barriers differed from our DFT code's by a mean 0.004 eV (0.6% of their mean size), and by at most 0.03."], "outcome": "The top is a saddle that was converged on DFT's forces, with a negative curvature along its mode. DFT relaxations from its two sides gave the structures before and after it. Those could stop at 0.05 eV/Å, so either may be a shelf and no true minimum.", "top_above_the_reactants_eV": {"rev-vdW-DF2": 0.26, "r²SCAN+rVV10": 0.26, "optB88-vdW": 0.3, "RPBE": 0.3, "range": "0.04 eV, 14% of their mean size (0.04 eV without RPBE)"}, "reaction_energy_eV": {"rev-vdW-DF2": -0.24, "r²SCAN+rVV10": -0.28, "optB88-vdW": -0.22, "RPBE": -0.19, "range": "0.09 eV, 39% of their mean size (0.06 eV without RPBE)", "signs": "agree"}, "rates": {"about": "By transition-state theory, at kT/h over the highest in free energy of the top and the two sides, with no tunnelling, diffusion or count of equivalent paths. Where two fragments meet, a constant is per site, and is to be multiplied by both coverages. The adsorbate's atoms vibrate harmonically on a rigid slab, with imaginary modes and those under 50 cm⁻¹ raised to that, which understates the entropy of what is loosely bound.", "°C": [200, 300, 400], "forward": {"rev-vdW-DF2_zero_point_change_to_the_top_eV": -0.11, "rev-vdW-DF2_prefactor_over_the_top_at_300_°C_per_s": "6.9e+12", "log10_rate_constant_per_s": {"rev-vdW-DF2": [11.1, 11.5, 11.7], "r²SCAN+rVV10": [11.1, 11.5, 11.7], "optB88-vdW": [10.8, 11.2, 11.5], "RPBE": [10.7, 11.1, 11.4], "range": [0.4, 0.4, 0.3], "range_without_RPBE": [0.3, 0.3, 0.2]}}, "backward": {"rev-vdW-DF2_zero_point_change_to_the_top_eV": 0.01, "rev-vdW-DF2_prefactor_over_the_top_at_300_°C_per_s": "6.0e+12", "log10_rate_constant_per_s": {"rev-vdW-DF2": [7.3, 8.3, 9.0], "r²SCAN+rVV10": [6.9, 7.9, 8.7], "optB88-vdW": [7.1, 8.2, 8.9], "RPBE": [7.4, 8.4, 9.1], "range": [0.5, 0.5, 0.4], "range_without_RPBE": [0.4, 0.4, 0.3]}}}, "in_rev-vdW-DF2": {"apart": {"CH2CHCH*": "C to 2 Rh (×2); C to 1 Rh; H to 1 Rh", "CHCHCH*": "C to 2 Rh (×2)", "H*": "H to 2 Rh"}, "along_the_path": {"before": {"eV_against_the_top_on_the_structures_mesh": -0.26, "parting_C5–H7_Å": 1.15, "bonded": "C to 2 Rh (×2); C to 1 Rh; H to 1 Rh"}, "top": {"eV_against_the_top_on_the_structures_mesh": 0.0, "parting_C5–H7_Å": 1.59, "bonded": "C to 2 Rh (×2); C to 1 Rh; H to 1 Rh"}, "after": {"eV_against_the_top_on_the_structures_mesh": -0.52, "parting_C5–H7_Å": 2.77, "bonded": "C to 2 Rh (×2); C to 1 Rh; H to 2 Rh"}}, "at_the_top": {"bonds_to_the_slab_Å": {"C1–Rh(s)": [2.02, 2.07], "C3–Rh(s)": [2.49], "C5–Rh(s)": [2.08, 2.09], "H7–Rh(s)": [1.61]}, "own_bonds_Å": {"C1–H2": 1.1, "C1–C3": 1.43, "C3–H4": 1.1, "C3–C5": 1.44, "C5–H6": 1.1}, "bader_charge_e": -0.32, "bader_charges_e": {"C1": -0.23, "H2": 0.06, "C3": -0.06, "H4": 0.05, "C5": -0.21, "H6": 0.06, "H7": 0.01}, "work_function_eV": {"clean": 5.37, "with_it": 4.9}, "d_band_centre_of_the_bonded_atoms_when_clean_eV": -1.69, "largest_move_of_a_slab_atom_Å": 0.16, "wavenumbers_cm-1": "765i 129 226 311 359 418 512 533 632 719 813 904 962 1056 1175 1203 1351 1891 2985 3000 3015", "structure_Å": "C1 0.00 0.00 1.60; H2 -0.05 0.86 2.28; C3 -0.56 -1.24 2.04; H4 -1.28 -1.21 2.87; C5 -0.06 -2.53 1.65; H6 -0.22 -3.35 2.36; H7 1.53 -2.45 1.73; Rh(s) 1.32 0.06 0.08; Rh(s) -1.42 0.05 0.09; Rh(s) 1.37 -2.69 0.14; Rh(s) -1.40 -2.68 0.07"}}, "run_times": ["a search for a fragment's poses with the learned potential PET-MAD (87 atoms): 477 s on 16 vCPUs (Intel Xeon).", "a search for a step's saddles with the learned potential PET-MAD (87 atoms): 662 s on 16 vCPUs (Intel Xeon).", "rev-vdW-DF2 search for a saddle and its ends in our DFT code, with the learned potential PET-MAD choosing the steps (87 atoms): 542 s on 16 vCPUs (AMD EPYC).", "rev-vdW-DF2 relaxation of a slab in our DFT code (80 atoms): 67 s on 16 vCPUs (Intel Xeon).", "rev-vdW-DF2 single point on a slab in our DFT code, with a search for lower electronic states, 3 runs (80 to 87 atoms): 26 to 802 s each on 16 vCPUs (AMD EPYC, Intel Xeon).", "r²SCAN+rVV10 single point on a slab in our DFT code, with a search for lower electronic states, 2 runs (80 to 87 atoms): 301 to 309 s each on 16 vCPUs (AMD EPYC, Intel Xeon).", "optB88-vdW single point on a slab in our DFT code, with a search for lower electronic states, 2 runs (80 to 87 atoms): 86 to 98 s each on 16 vCPUs (AMD EPYC, Intel Xeon).", "RPBE single point on a slab in our DFT code, with a search for lower electronic states, 2 runs (80 to 87 atoms): 41 to 92 s each on 16 vCPUs (Intel Xeon).", "searches for saddles and their ends with a learned potential, and not DFT (87 atoms): 20 s on one shared H100.", "rev-vdW-DF2 force constants of an adsorbate by finite differences in our DFT code, 2 runs (87 atoms): 457 to 544 s each on 16 vCPUs (AMD EPYC, Intel Xeon)."]}